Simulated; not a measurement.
{"formula": "Ag2CdGeTe2Se2", "space_group": "C2", "property": "spin–orbit splittings at the band edges", "method": {"name": "r²SCAN with spin–orbit coupling", "program": "dft", "known_error": "In our tests on 11 semiconductors with no atom heavier than tellurium, r²SCAN's split-off energies were typically 5% under the measured ones (in Carrier and Wei, arXiv:cond-mat/0403409), while its gaps are usually too narrow, and its spin splittings have had only one test against measurement (Sakano et al., arXiv:1205.3005)."}, "notes": ["The bands, and so the gap, were made self-consistent with spin–orbit coupling, with no atom moved.", "Coordinates of k are in the reciprocal axes of the conventional cell.", "The remaining notes are on the crystal's structure and ground state.", "The ground state's two gaps alone don't show whether spin–orbit coupling has inverted the bands.", "r²SCAN+rVV10 puts Cu's and Ag's filled d levels too high, so such a compound's gap is typically 0.6 to 1.1 eV too narrow, and can close.", "With spin–orbit coupling a gap in r²SCAN+rVV10 is usually too narrow, unless the bands are inverted, so it needn't be nearer the real one than the gap without."], "caution": "Some of these results are doubtful; see the notes after them.", "structure": {"cell": {"a": 13.625, "b": 6.096, "c": 6.067, "beta": 115.02}, "sites": [["Ag", "4c", 0.2481, 0, 0.2837], ["Cd", "2a", 0, 0.5347, 0], ["Ge", "2b", 0, 0.0522, 0.5], ["Te", "4c", 0.1307, 0.7986, 0.8459], ["Se", "4c", 0.114, 0.2608, 0.3693]], "relaxed_in": "r²SCAN+rVV10", "starting_structure": "a calculated one from the Open Quantum Materials Database"}, "values": {"r²SCAN_gap_without_the_coupling_eV": 0.35, "r²SCAN_gap_with_the_coupling_eV": 0.24, "valence_top_at": "near k = (0, 0, 0.02)", "conduction_bottom_at": "near k = (0.01, 0, 0.01)", "valence_split_off_energy_eV": 0.4, "valence_spin_splitting_meV": 110, "valence_spin_splitting_coefficient_α_eV_Å": 2.6, "conduction_spin_splitting_meV": 41, "conduction_spin_splitting_coefficient_α_eV_Å": 1.7}, "ground_state": {"method": "r²SCAN+rVV10", "program": "dft", "energy_above_hull_meV_per_atom": 34, "magnetic_order": "none"}, "notes_on_the_results": {"notes": ["In so narrow a gap the coupling may have inverted the bands, which this calculation doesn't check.", "r²SCAN's gap with the coupling, 0.24 eV, is well under HSE06's with spin–orbit coupling, 0.63, which can make the spin splittings many times too large.", "Without the coupling, the valence edge at Γ has three levels within 278 meV. With it, the second pair of levels there lies 99 meV lower than the first, and the third 512 meV lower. That fits one threefold level which the crystal field has split, with a split-off energy of 398 meV, though the levels' orbitals weren't examined.", "Without the coupling, the conduction edge isn't a threefold level that lies clear of the other bands, so it gets no split-off energy.", "Spins at the valence edge: the band's two branches lie 111 meV apart. The edge lies 0.024 Å⁻¹ from Γ, where time reversal makes them meet, and 33 meV higher than the band there. Near Γ they part by 2αk, with a linear coefficient α of 2.64 eV Å roughly along [1 0 3], 0.71 along [1 0 0], and 0.43 at right angles to both. The spins keep mostly to one axis, along [3 0 −1]. Their component along it makes up 99% of their squared length, with each direction of k weighted by its splitting squared. By the same measure, Rashba's pattern makes up 58%. But the spin–orbit field that splits the branches keeps less to one axis than the spins do, since they follow it more fully along some axes than along others. The field's share, which is the largest α² over the sum of α² along α's three principal axes, is 91%, and counts as the overall share.", "Spins at the conduction edge: the band's two branches lie 41 meV apart. The edge lies 0.013 Å⁻¹ from Γ, where time reversal makes them meet, and 13 meV lower than the band there. Near Γ they part by 2αk, with a linear coefficient α of 1.74 eV Å roughly along [1 0 3], 0.98 roughly along [3 0 −2], and next to nothing at right angles to both. The spins circle round the point at right angles to k, in Rashba's pattern. Their component along any one axis makes up at most 77% of their squared length, with each direction of k weighted by its splitting squared. By the same measure, Rashba's pattern makes up 91%."]}, "run_times": {"this_property": ["r²SCAN single point, 2 runs (8 atoms): 8 s (48 k-points) and 28 s (180 k-points) on 4 vCPUs (Intel Xeon 6975P-C).", "r²SCAN single point with band energies, 2 runs (8 atoms, 96 k-points): 15 s (bands at 5 k-points) and 68 s (bands at 185 k-points) on 4 vCPUs (Intel Xeon 6975P-C).", "r²SCAN+SOC single point with band energies (8 atoms, 75 k-points, with a search for the band edges over many further k-points): 48 s on 16 vCPUs (AMD EPYC).", "Together these used 21 vCPU-minutes."]}}